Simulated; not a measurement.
{"formula": "BaRh2", "space_group": "Fd-3m", "property": "band gap", "method": {"name": "HSE06, without phonons or spin–orbit coupling", "program": "dft", "known_error": "In our tests HSE06 closed several narrow gaps, of up to 0.3 eV, and an optical one of 0.75 eV. A zero can also be false where the real crystal has a lower symmetry."}, "notes": ["The remaining notes are on the crystal's structure and ground state.", "A real form can lie above another if it is made at high pressure or temperature. DFT can also misrank two forms, as r²SCAN puts rutile above anatase, and hcp Co above bcc."], "caution": "The crystal's structure or ground state is in some doubt; see the notes after the results.", "structure": {"origin_choice": 2, "cell": {"a": 7.859}, "sites": [["Ba", "8a", 0.125, 0.125, 0.125], ["Rh", "16d", 0.5, 0.5, 0.5]], "relaxed_in": "r²SCAN", "starting_structure": "a calculated one from the Materials Project"}, "values": {"band_gap_eV": 0.0}, "measured": ["Measured: band gap 0 eV (C15, a metal, no gap)."], "ground_state": {"method": "r²SCAN", "program": "dft", "energy_above_hull_meV_per_atom": 42, "band_gap_eV": 0.0, "magnetic_order": "ferromagnetic"}, "notes_on_the_results": {"notes": ["Neither spin has a gap at the Fermi level in HSE06.", "The remaining notes are on the crystal's structure and ground state.", "The crystal lies 42 meV per atom above another structure of this formula, one from our own calculations in space group P4_332.", "DFT often gives a metal weak moments that the real one lacks, so this one's may not be real."]}, "run_times": {"this_property": ["HSE06 single point with band energies (6 atoms, 5×5×5 k-mesh, bands at 6 k-points, spin-polarised): 90 s on 16 vCPUs (Intel Xeon)."]}}